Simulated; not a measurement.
{"formula": "Ba2Ti3S8", "space_group": "C2/m", "property": "effective masses", "method": {"name": "r²SCAN+rVV10 without spin–orbit coupling or phonons, as the bare bands' conductivity masses, averaged over each edge's carriers at 300 K", "program": "The DFT code and BoltzTraP2 26.3.1"}, "notes": ["A carrier's mass is the harmonic mean over directions.", "The distance to the next band is the least at one k-point, among the states within 0.1 eV of the edge.", "Coordinates of k are in the reciprocal axes of the conventional cell."], "caution": "Some of these results are doubtful; see the notes after them.", "structure": {"cell": {"a": 14.73, "b": 7.216, "c": 6.308, "beta": 107.39}, "sites": [["Ba", "4i", 0.2593, 0, 0.8192], ["Ti", "2a", 0, 0, 0], ["Ti", "4h", 0, 0.2615, 0.5], ["S", "4i", 0.0949, 0, 0.3891], ["S", "4i", 0.3947, 0, 0.533], ["S", "8j", 0.0928, 0.2353, 0.888]], "relaxed_in": "r²SCAN+rVV10", "starting_structure": "a calculated one from the Alexandria database"}, "values": {"electron_mass_mₑ": 1.7, "electron_masses_by_direction_mₑ": {"along b": 0.65, "at 4° from [10−1]": 5.6, "at 24° from the normal to the ab plane": 9.9}, "electron_density_of_states_mass_mₑ": 2.6, "effective_density_of_conduction_states_at_300_K_per_cm3": 1e+20, "conduction_bottom_at": "Γ", "distance_to_the_next_conduction_band_eV": 0.26, "hole_mass_mₑ": 0.86, "hole_masses_by_direction_mₑ": {"along b": 0.38, "at 6° from c": 1.3, "at 6° from the normal to the bc plane": 12}, "hole_density_of_states_mass_mₑ": 2.2, "effective_density_of_valence_states_at_300_K_per_cm3": 7.9e+19, "valence_top_at": "near k = (0.45, 0, −0.04)", "distance_to_the_next_valence_band_eV": 0.03}, "ground_state": {"method": "r²SCAN+rVV10", "program": "dft", "energy_above_hull_meV_per_atom": 104, "magnetic_order": "none"}, "notes_on_the_results": {"notes": ["The valence band comes within 0.02 eV of its top at Γ too.", "The gap of these bands, 0.93 eV, is well under HSE06's with spin–orbit coupling, 1.57, so their edges may be other states than the real ones, or have other shapes.", "The remaining notes are on the crystal's structure and ground state.", "At its size, the gap in r²SCAN+rVV10 is typically 20 to 40% too narrow, by our tests, and can be under half the real one."], "on_the_method": {"known_error": "These bands' gap is far from HSE06's, which our tests don't cover, and a light band's mass can then be off by a factor of two or more."}}, "run_times": {"this_property": ["r²SCAN+rVV10 single point with band energies, 6 runs (13 atoms, 75 k-points): from 10 s (bands at 55 k-points) to 21 s (bands at 320 k-points) on 16 vCPUs, summing to 80 s.", "r²SCAN+rVV10 single point with band energies (13 atoms, 75 k-points, bands at 1 k-point): 10 s on 4 vCPUs (AMD EPYC).", "BoltzTraP2, band interpolation and Boltzmann transport (13 atoms, 6 bands, 658 irreducible k-points): 35 s on 4 vCPUs (AMD EPYC).", "Together these used 24 vCPU-minutes."]}}